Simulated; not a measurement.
{"formula": "Sc7Cl12", "space_group": "R3", "property": "electric field gradients and quadrupole couplings", "method": {"name": "r²SCAN", "program": "dft", "known_error": "In our tests on 74 crystals, none a known magnet or with a U, 83 quadrupole couplings lay typically 10% from the measured ones, but small ones can be far off, and in four salts with nearly degenerate d orbitals Fe's Mössbauer splittings were mostly 1.6 to 3 times too large."}, "notes": ["The gradients are for atoms at rest. Vzz is the tensor's principal value of largest size. A coupling is the size of eQVzz/h, for the isotope's tabulated quadrupole moment Q (Stone, IAEA, INDC(NDS)-0833, 2021). A site's number counts its element's sites in the structure's order.", "The gradients are those of the magnetic state, whose order, uneven filling of the orbitals or slight distortion can give a site a gradient or an asymmetry that the structure's symmetry forbids. Where it makes a site's atoms differ, the largest is given. An NQR line leaves out the hyperfine field of that order, which would split it.", "The remaining notes are on the crystal's structure and ground state.", "r²SCAN can choose the wrong magnetic order, or give one to a crystal that really has none."], "caution": "Some of these results are doubtful; see the notes after them.", "structure": {"cell": {"a": 13.04, "c": 8.891}, "sites": [["Sc", "3a", 0, 0, 0], ["Sc", "9b", 0.0429, 0.8837, 0.3288], ["Sc", "9b", 0.1636, 0.0444, 0.6254], ["Cl", "9b", 0.0234, 0.439, 0.139], ["Cl", "9b", 0.0482, 0.875, 0.8163], ["Cl", "9b", 0.1032, 0.7466, 0.1521], ["Cl", "9b", 0.1861, 0.0519, 0.1449]], "relaxed_in": "r²SCAN", "starting_structure": "a calculated one from the Materials Project"}, "values": {"sites": {"Sc1": {"Vzz_1e21_V_per_m2": -3.45, "asymmetry": 0.0, "isotope": "45Sc", "quadrupole_coupling_size_MHz": 18.4, "highest_NQR_line_MHz": 3.93}, "Sc2": {"Vzz_1e21_V_per_m2": -1.5, "asymmetry": 0.94, "isotope": "45Sc", "quadrupole_coupling_size_MHz": 7.97, "highest_NQR_line_MHz": 1.55}, "Sc3": {"Vzz_1e21_V_per_m2": 1.49, "asymmetry": 0.81, "isotope": "45Sc", "quadrupole_coupling_size_MHz": 7.92, "highest_NQR_line_MHz": 1.58}, "Cl1": {"Vzz_1e21_V_per_m2": -6.76, "asymmetry": 0.97, "Vzz_axis": "at 89° to its shortest bond (to Sc)", "isotope": "35Cl", "quadrupole_coupling_size_MHz": 13.3, "highest_NQR_line_MHz": 7.64}, "Cl2": {"Vzz_1e21_V_per_m2": 2.14, "asymmetry": 0.15, "Vzz_axis": "at 56° to its shortest bond (to Sc)", "isotope": "35Cl", "quadrupole_coupling_size_MHz": 4.23, "highest_NQR_line_MHz": 2.12}, "Cl3": {"Vzz_1e21_V_per_m2": -6.66, "asymmetry": 0.97, "Vzz_axis": "at 88° to its shortest bond (to Sc)", "isotope": "35Cl", "quadrupole_coupling_size_MHz": 13.2, "highest_NQR_line_MHz": 7.54}, "Cl4": {"Vzz_1e21_V_per_m2": 1.0, "asymmetry": 0.21, "Vzz_axis": "towards a neighbouring Sc", "isotope": "35Cl", "quadrupole_coupling_size_MHz": 1.97, "highest_NQR_line_MHz": 0.99}}}, "ground_state": {"method": "r²SCAN", "program": "dft", "energy_above_hull_meV_per_atom": 22, "magnetic_order": "antiferromagnetic"}, "notes_on_the_results": {"notes": ["By Löwdin's projections, Cl1's p orbital along the axis of Vzz holds 1.91 electrons, and the two across it 1.80 each on average; Cl2's p orbital along the axis of Vzz holds 1.80 electrons, and the two across it 1.83 each on average; Cl3's p orbital along the axis of Vzz holds 1.91 electrons, and the two across it 1.81 each on average. These counts move charge from anions to cations, so they compare only between sites with like neighbours, and to about 0.03 electron. In our tests an imbalance of under 0.2 electron followed the gradient poorly.", "Where the asymmetry is near 1, Vzz's sign and axis say little.", "The remaining notes are on the crystal's structure and ground state.", "The crystal's relaxation began in space group R-3 with 19 atoms in the primitive cell, and didn't keep that symmetry.", "Without a U, the gap in r²SCAN of a compound with moments on an open d shell can be several times too narrow."]}, "run_times": {"this_property": ["r²SCAN single point with electric field gradients (38 atoms, 54 k-points, spin-polarised): 61 s on 16 vCPUs (AMD EPYC).", "r²SCAN single point (38 atoms, 54 k-points, spin-polarised): 78 s on 16 vCPUs (AMD EPYC).", "Together these used 37 vCPU-minutes."]}}